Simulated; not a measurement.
{"formula": "Ni5Si3", "space_group": "P6_3/mcm", "property": "orbital make-up of the electronic states", "method": {"name": "r²SCAN, with Löwdin's projections of the states", "program": "our DFT code", "known_error": "In our tests on 61 crystals, our DFT code and VASP agreed within 0.05 eV on a centre and 1 point on a share nine times in ten, but another choice of orbitals often changes a share by 10 to 60% of itself, and typically moves a centre by 0.1 eV, or by 0.3 for an early metal's d and 0.7 for a metal's p."}, "notes": ["Our DFT code projects the states on free atoms' orbitals, made orthogonal by Löwdin's method, and our own script averages over energy, so counts and shares are approximate.", "A shell's centre is the mean energy of the middle 80% of its filled states, over all its element's atoms, and its marks are the means around their 10% and 90% points. Its count includes its share of the bonds, so a formally empty shell has one too.", "Energies are from the Fermi level, and states are counted down to −12 eV, or −17 for Si 3p. A shell may have gaps between its marks, so its centre is a mean and needn't be a level. Weight in a distant band can pull a mark far out, and the centre too.", "Densities of states are of both spins, and are converged to about 5%, except beside narrow peaks and in dips. Those at the Fermi level are averaged over about 0.1 eV, so beside a steep edge they take in its tail.", "The rest of the states lies in shells that aren't named, such as most elements' outer s, or in no orbital, as between the atoms. Most metals' empty p shells aren't projected on, so their neighbours' counts and shares take in part of that weight."], "caution": "The crystal's structure or ground state is in some doubt; see the notes after the results.", "structure": {"cell": {"a": 6.635, "c": 4.665}, "sites": [["Ni", "4d", "1/3", "2/3", 0], ["Ni", "6g", 0.2613, 0, 0.25], ["Si", "6g", 0.612, 0, 0.25]], "relaxed_in": "r²SCAN", "starting_structure": "a calculated one, made by putting other elements into a structure from the Materials Project or the Crystallography Open Database and relaxing it with the learned potential PET-OMat"}, "values": {"filled_shells": {"Ni 3d": {"electrons_per_atom": 8.9, "centre_eV": -2.64, "lower_mark_eV": -4.8, "upper_mark_eV": -1.2}, "Si 3p": {"electrons_per_atom": 3.1, "centre_eV": -5.25, "lower_mark_eV": -8.9, "upper_mark_eV": -2.0}}, "states_at_the_fermi_level_per_eV_per_atom": 0.38, "mean_states_per_eV_per_atom_in_ranges_from_the_fermi_level": {"−1.5 to 0 eV": 0.77, "−0.3 to 0 eV": 0.34, "0 to 0.3 eV": 0.39, "0 to 1.5 eV": 0.27}, "shares_at_the_fermi_level_percent": {"Ni 3d": 65, "Si 3p": 26, "the rest": 8}, "states_at_the_fermi_level_per_eV_per_atom_of_its_element": {"Ni 3d": 0.39, "Si 3p": 0.26}}, "ground_state": {"method": "r²SCAN", "program": "our DFT code", "energy_above_hull_meV_per_atom": 38, "magnetic_order": "none"}, "notes_on_the_results": {"notes": ["Within 1.5 eV of the Fermi level the density of states, per eV and atom and averaged over about 0.1 eV, is highest (2.12) at the lower end of that range. Within 1.5 eV of the Fermi level it is lowest (0.092) at +0.90 eV.", "The remaining notes are on the crystal's structure and ground state.", "Another structure of this formula, one built by analogy with a form of Ni₅Ge₃, in space group C2/c, lies 10 meV per atom below the crystal."]}, "run_times": {"this_property": ["Our DFT code, r²SCAN single point with density of states (16 atoms, 288 k-points, 2,016-point k-mesh for the density of states): 22 s on 16 vCPUs (AMD EPYC)."]}}